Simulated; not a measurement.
{"formula": "YSc2Sb", "space_group": "Cmcm", "property": "magnetic ordering temperature, exchange couplings and magnons", "method": {"name": "r²SCAN linear response, with a classical Monte Carlo", "program": "The DFT code and UppASD 6.0.2"}, "notes": ["The spins are turned slightly, with all the electrons free to relax, and the energy is mapped on E = −Σ J e·e over pairs of unit vectors, so a positive J favours parallel spins.", "The Curie–Weiss temperature is much rougher than an ordering temperature, and can have the wrong sign where couplings compete.", "A coupling's neighbours are the number of such pairs that an atom of its first site has, on average.", "The values leave out spin–orbit coupling."], "caution": "Some of these results are doubtful; see the notes after them.", "structure": {"cell": {"a": 4.063, "b": 11.573, "c": 8.802}, "sites": [["Y", "4c", 0, 0.0543, 0.25], ["Sc", "8f", 0, 0.3639, 0.0487], ["Sb", "4c", 0, 0.7626, 0.25]], "relaxed_in": "r²SCAN+rVV10", "starting_structure": "a calculated one from the Alexandria database"}, "values": {"neel_temperature_K": 182, "mean_field_temperature_K": 341, "curie_weiss_temperature_K": 333, "model_keeps_the_order": true, "magnon_bandwidth_meV": 333, "mean_spins_with_what_they_induce_μB": {"Sc": 0.85}, "chief_couplings": [{"pair": "Sc–Sc", "distance_Å": 3.26, "neighbours": 1, "spins": "opposed", "J_meV": 11.2}, {"pair": "Sc–Sc", "distance_Å": 3.44, "neighbours": 2, "spins": "parallel", "J_meV": 25.6}, {"pair": "Sc–Sc", "distance_Å": 3.54, "neighbours": 1, "spins": "parallel", "J_meV": 5.0}, {"pair": "Sc–Sc", "distance_Å": 4.06, "neighbours": 2, "spins": "parallel", "J_meV": 8.5}, {"pair": "Sc–Sc", "distance_Å": 5.21, "neighbours": 2, "spins": "opposed", "J_meV": -4.3}, {"pair": "Sc–Sc", "distance_Å": 5.26, "neighbours": 1, "spins": "parallel", "J_meV": 9.5}]}, "ground_state": {"method": "r²SCAN+rVV10", "program": "dft", "energy_above_hull_meV_per_atom": 87, "magnetic_order": "antiferromagnetic", "kind_of_order_is_decided_in_this_method": false}, "notes_on_the_results": {"notes": ["In this calculation it is a metal. The moments on Y (0.40 μB) and Sb (0.17 μB) count as induced, and not as spins. Induced moments are by Hirshfeld's partitioning.", "All of one atom's couplings add up to: Sc +88.2 meV. In such a sum each counts as positive where it favours this order. The model fades them out between 12 and 24 Å, and each sum is of the faded ones, though the chief couplings are given whole. In the model, parallel spins lie 0.99 meV per spin above this order, with the structure held.", "In the model this order is stable against every small turn, so no spiral, canting or other order lies lower.", "Moments this small change their size as they turn, which the model leaves out, so the temperatures may be wrong by a factor of two or more. Couplings that oppose this order cancel 33% of those that favour it. The Monte Carlo's figure is sensitive to errors in that share.", "The magnons are from linear spin-wave theory without anisotropy, and long waves travel at 7.5 km/s in the fastest direction. The long waves' speed in the slowest direction couldn't be settled. But the long waves depend too much on distant couplings for that to be given as a value. The higher magnons would be broadened by the electrons' spin flips. The model holds these small moments at a fixed size, so its magnons may be far off.", "The response is on a k-mesh of 216 points, with a smearing of 0.1 eV.", "A metal's distant couplings converge slowly. In our test on 142 metals of up to 16 atoms, by the force theorem, a k-mesh 1.5 times as fine, with the couplings faded out by 36 Å, changed the mean-field temperature by a median 1%. It changed those stiffnesses and magnon speeds that we would give as values by a median 3%, and one in ten by over 14%, and it reversed the order's stability against small turns in 9 of the metals.", "With all its spins parallel, the crystal lies 5.1 meV per spin above this order in r²SCAN+rVV10, which is far more than in the model. The long magnons' speed rests on that energy, so the model's is doubtful.", "The remaining notes are on the crystal's structure and ground state.", "Another structure of this formula, one from Alexandria in space group Cmcm too but with its atoms arranged differently, lies 68 meV per atom below the crystal.", "The magnetic order is undecided, since the lowest states are too close to rank with confidence. DFT often gives a metal weak moments that the real one lacks, so this one's may not be real."]}, "run_times": {"this_property": ["r²SCAN single point (16 atoms, 40 k-points, spin-polarised, light settings): 27 s on 4 vCPUs (Intel Xeon).", "r²SCAN single point with exchange couplings (16 atoms, 216 k-points, spin-polarised): 11 min on 60 vCPUs (Intel Xeon).", "UppASD, classical Heisenberg Monte Carlo temperature scan with the model's ground state and spin waves (8 spins and 4,488 couplings per cell, supercells of some thousands of spins): 16 min on 2 vCPUs (AMD EPYC).", "Together these used 12 vCPU-hours."]}}